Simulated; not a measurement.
{"formula": "Ca2ZnSi2O7", "space_group": "P-42_1m", "property": "the electronic and static permittivities, Born charges and optical vibrations at Γ", "method": {"name": "the dielectric response, starting from the crystal as relaxed in r²SCAN+D4", "program": "our DFT code", "run_in": "r²SCAN+D4", "as_run": ["Our DFT code calculated the response to a field by perturbation theory in r²SCAN, and the vibrations at Γ from displacements in r²SCAN+D4, for the relaxed crystal."], "by_quantity": ["birefringence: r²SCAN, of the electrons alone, at long wavelengths; in size", "electronic permittivity: r²SCAN", "refractive index: r²SCAN, of the electrons alone, at long wavelengths"], "in_general": "Perturbation theory gives the electronic permittivity and, except in most magnets, the Born charges. Where it can't take the ground state's functional, another stands in. Harmonic vibrations give the ions' part. Against measurements, r²SCAN's electronic permittivity was typically 5% off (HSE06's 2%), at worst 31% high or 66% low, and the top frequency 3%. Across 120 crystals, r²SCAN's static permittivity was typically 4% off below 20, and 21% above. Our DFT code gives the electrons' response and force constants. A repeat uses VASP. Our own scripts take slopes where runs give only forces or Berry phases, impose symmetry and sum rules, find the modes, and apply Gonze and Lee's formulas."}, "notes": ["Our DFT code calculated the response to a field by perturbation theory in r²SCAN, and the vibrations at Γ from displacements in r²SCAN+D4, for the relaxed crystal."], "values": {"electronic_permittivity": "2.89 (in r²SCAN)", "static_permittivity": 10.5, "refractive_index": "1.699 (in r²SCAN)", "birefringence": "0.009 (in r²SCAN)", "lowest_optical_vibration_at_Γ_in_cm⁻¹": 60, "highest_vibration_at_Γ_without_the_longitudinal_shift_in_cm⁻¹": 1032, "highest_vibration_at_Γ_with_the_longitudinal_shift_in_cm⁻¹": 1095}, "structure": {"cell": {"a": 7.786, "c": 4.975}, "sites": [["Ca", "4e", 0.1677, 0.6677, 0.4967], ["Zn", "2a", 0, 0, 0], ["Si", "4e", 0.3588, 0.8588, 0.0664], ["O", "2c", 0, 0.5, 0.8162], ["O", "4e", 0.3583, 0.8583, 0.7456], ["O", "8f", 0.0823, 0.1848, 0.7784]], "relaxed_in": "r²SCAN+D4", "starting_structure": "a measured one from the Crystallography Open Database"}, "notes_on_the_results": {"notes": ["Electronic permittivity ε∞, with the ions held: 2.90 in the plane of a and b and 2.87 along c, with a mean of 2.89. Well below the gap and above the vibrations, the mean gives a refractive index of 1.699, and the birefringence is 0.009, with the lower index for a field along c.", "Born charges in e, as means over directions: Ca +2.43 (principal values +2.19, +2.38 and +2.72), Zn +2.00 (principal values +1.65, +2.17 and +2.17), Si +2.88, O1 −1.93 (principal values −2.86, −1.55 and −1.37), O2 −1.75 (principal values −2.20, −1.61 and −1.45), O3 −1.80 (principal values −2.20, −1.69 and −1.50).", "Static permittivity, with the ions free and the cell held: 12.2 in the plane of a and b and 7.23 along c, with a mean of 10.5. Of the 7.65 that the ions add to the mean, 3.64 comes from the vibration at 126 cm⁻¹ (kinetic energy 44% Ca, 31% O and 17% Zn). The lowest vibration that adds 0.1 or more is at 71 cm⁻¹ (51% O, 24% Ca and 18% Zn), and adds 0.16. The polar vibrations' mean frequency, weighted by what each adds and taken over inverse squares, is 153 cm⁻¹.", "Optical vibrations at Γ, without the longitudinal shift, run from 60 to 1032 cm⁻¹, and number 69. The lowest one's kinetic energy is 48% O and 48% Ca, and the highest one's 73% O and 27% Si. With the field that a long polar wave brings, the highest frequency in any direction is 1095 cm⁻¹, and that vibration's kinetic energy is 52% O and 48% Si."]}, "run_times": {"this_calculation": ["Our DFT code, r²SCAN+D4 finite-difference Γ-point phonons with their ground state (24 atoms, 45 k-points): 93 s on 16 vCPUs (AMD EPYC).", "Our DFT code, r²SCAN DFPT permittivity and Born charges with their ground state (24 atoms, 45 k-points, further k-points of its own for the field's response): 17 s on 16 vCPUs (Intel Xeon).", "Together these used 29 vCPU-minutes."]}}